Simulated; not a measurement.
{"formula": "La2InN3", "space_group": "C2/c", "property": "band gap under pressure", "method": {"name": "r²SCAN, from cells of slightly less and more volume with the shape and atoms relaxed, at 0 K", "program": "dft", "known_error": "In our tests of r²SCAN on nine mostly stiff crystals without moments, the gap's dE/d ln V was on average 1.0 eV from the measured one and its dE/dP 7 meV per GPa, though a soft crystal's error per GPa can be many times that."}, "notes": ["The remaining notes are on the crystal's structure and ground state.", "The gap in r²SCAN is typically 20 to 30% too narrow, by our tests."], "values": {"gap_slope_with_pressure_meV_per_GPa": 10.9, "gap_slope_with_log_volume_eV": -1.0, "least_direct_gap_slope_with_log_volume_eV": -1.0, "hydrostatic_bulk_modulus_GPa": 91.7}, "structure": {"cell": {"a": 5.991, "b": 11.255, "c": 12.42, "beta": 94.38}, "sites": [["La", "8f", 0.2175, 0.1112, 0.4254], ["La", "8f", 0.2311, 0.2064, 0.8561], ["In", "8f", 0.2189, 0.497, 0.3391], ["N", "4e", 0, 0.6227, 0.25], ["N", "4e", 0, 0.9662, 0.25], ["N", "8f", 0.148, 0.3155, 0.3845], ["N", "8f", 0.1854, 0.1073, 0.023]], "relaxed_in": "r²SCAN", "starting_structure": "a guess, made by putting other elements into another crystal's structure, and relaxing or resizing it with learned potentials"}, "ground_state": {"method": "r²SCAN", "program": "dft", "energy_above_hull_meV_per_atom": 40, "band_gap_eV": 2.05, "magnetic_order": "none"}, "notes_on_the_results": {"notes": ["With 2% less and more volume (steps of 0.02 in ln V), and the shape and atoms relaxed, the pressure changes by +1.92 and −1.74 GPa, which is a bulk modulus of 91.7 GPa. Each 1% of volume changes a by 0.54%, b by 0.13% and c by 0.34%, and the angles too.", "The r²SCAN gap changes by +19 meV when squeezed and by −21 meV when stretched, so dE/d ln V is −1.00 eV and dE/dP is 10.9 meV per GPa.", "The gap stays direct, so the least direct gap has nearly the same slope."]}, "run_times": {"this_property": ["r²SCAN relaxation in a fixed cell, 9 runs (24 atoms, 120 k-points): from 18 s (3 steps) to 1.7 min (4 steps) on 16 vCPUs, summing to 7.4 min.", "r²SCAN single point with band energies, 3 runs (24 atoms, 24 k-points): from 18 s (bands at 34 k-points) to 24 s (bands at 32 k-points) on 16 vCPUs (Intel Xeon), summing to 66 s.", "Together these used 2.3 vCPU-hours."]}}